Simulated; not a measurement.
{"film": "amorphous In–Ga–Zn oxide (In:Ga:Zn = 1:3:2)", "defect": "an oxygen vacancy", "method": "Plane-wave PAW DFT in VASP 6.6.1, with the potentials In_d, Ga_d_GW, Zn, O and H, at 450 eV, in a periodic amorphous cell of about 72 metal atoms, made self-consistent at the one k-point (¼, ¼, ¼). Each run begins with a rough one in PBEsol, which in a charged cell gives a BRMIX warning, as it starts from neutral atoms. Every run is a single point at a structure that r²SCAN relaxed in our DFT code, in a cell that a learned potential had quenched. A defect's structure is a minimum from a search about one site. It needn't be the lowest there, nor its charge the stable one. The cell has one defect for about 100 O, and a uniform background cancels any charge. Its O are matched to the perfect film's by the least movement, which also names any vacant site, and a distance from the defect is from the nearest of that site and its H. The O K edge is the absorption of X-rays by one O's 1s electron, in the dipole approximation, as the mean of three polarisations. The cell is made self-consistent, without spin, with a whole 1s electron or half of one taken from that O and from the cell, in the meta-GGA r²SCAN or LAK. With that density held, the empty levels are found at four special k-points. A line's energy is its level, plus the cost in total energy of the whole hole in the same functional, plus one constant for each method, which puts crystalline ZnO's highest peak at 537.6 eV, the median of seven published spectra, which span 1.1 eV. Lines are Gaussians, 1 eV wide at half height, and there are no vibrations or excitations of a second electron. Everything is for 528 to 548 eV. The edge is where the cross-section first reaches 0.25 Mb, the mean energy is weighted by it, and a peak is a maximum that stands out by 3% of the highest. An initial-state shift is the depth of r²SCAN's 1s level with no hole, less the mean in the perfect cell. For that, the levels of the half of the atoms that lie furthest from the defect are aligned with the perfect cell's. The O is the hydroxyl's, or at a vacancy the one within 4 Å whose level the vacancy changes most, up or down. It's compared with the O at the same site of the perfect film. A film's spectrum would be the mean over all its O. The initial-state shifts aren't corrected for the charged defect's periodic images or background. In, Ga and Zn count as bonded to O within 2.65, 2.35 and 2.5 Å, and to H within 2.45, 2.2 and 2.25, and H to O within 1.3.", "film's_making": "The film is modelled by 8 cubic, periodic and stoichiometric cells of 168 atoms, with no surface and no hydrogen of their own. A learned potential cooled each from a melt, at 10 K/ps from 1,900 to 700 K, at no pressure. r²SCAN relaxed the cells to zero pressure, though a cube keeps a shear stress of about 1 GPa, and aged them: it put a vacancy (neutral, and +2) or a proton at each O, or a hydride beside each metal atom, relaxed, undid that and relaxed again, and kept any form that was over 0.04 eV lower with no O–O or metal–metal bond. A wider search can still find lower ones. A sputtered or ALD film isn't made so, and its structure may differ.", "known_errors": "At three sites in r²SCAN with a whole hole, a 3×3×3 mesh in place of the four k-points changed the cross-section by 1% on average, and moved the edge and peaks by at most 0.1 eV, though a faint peak can come or go. No larger cell was tried, and no second code has repeated a spectrum.", "lab_check": "Six measured peaks of crystalline β-Ga₂O₃, In₂O₃ and Mg(OH)₂ were compared with our nearest ones. On the scale that we had fixed beforehand, from the highest peaks of ZnO and MgO, r²SCAN's with a whole hole were 1.0 eV off on average, or 30% of the peaks' spacing, which misses our bar of 15%. That matched different peaks of MgO, so after seeing the spectra we set the scale here on ZnO alone. On it the miss is 0.5 eV (15%) with a whole hole in either functional, which is no fresh test. Half a hole does as well on the oxides, but gives no separate first peak in the hydroxide. The heights weren't checked, and we found no measured spectrum of a film like these or of a defect.", "series": "O K edges: oxygen vacancies in amorphous In–Ga–Zn oxide (In:Ga:Zn = 1:3:2)", "cell": {"name": "cell 8, site 146", "atoms_with_no_defect": "In12 Ga36 Zn24 O96", "side_Å": 12.84, "film's_density_g/cm³": 5.48}, "charge": "+2", "metals_about_the_vacant_site_in_the_perfect_film": "In2GaZn", "atoms_within_4_Å_of_the_defect_or_described_below,_by_their_numbers_in_this_cell,_xyz_in_Å": "the vacant site: 0.00 0.00 0.00; O 111: 1.02 -1.78 0.35; Zn 48: 0.36 -1.57 -1.54; In 11: -2.22 0.22 0.52; In 9: 1.69 -0.19 1.54; O 109: 0.36 1.61 -1.96; O 131: -1.34 -0.46 2.27; O 110: -1.49 2.31 0.29; O 81: 2.67 0.75 -0.03; Ga 15: 0.06 2.87 -0.65; O 102: -0.71 -0.69 -2.87; O 89: -2.70 -1.56 -0.67; Ga 38: -1.31 1.06 -2.73; O 130: 1.37 1.51 2.56; O 86: -2.77 0.85 -1.59; Zn 54: 2.92 -0.10 -1.62; Ga 27: 0.27 -3.53 0.41; O 136: 1.97 -1.44 -2.77; Zn 61: -0.55 -2.28 2.95; O 156: 0.09 -3.52 -1.45; O 87: -1.26 -3.37 1.36", "O": "atom 110", "is": "the most changed O within 4 Å", "neighbours_(and_how_many_O_each_metal_has)": "Ga at 1.90 Å (4 O), Zn at 2.10 Å (4 O), In at 2.22 Å (5 O), In at 2.26 Å (6 O)", "from_the_defect_Å": 2.76, "in_the_perfect_film": "Ga at 1.93 Å (4 O), Zn at 2.01 Å (4 O), In at 2.18 Å (6 O), In at 2.20 Å (6 O)", "moved_from_there_Å": 0.2, "initial-state_shift_in_r²SCAN_eV": 0.38, "of_which_the_change_from_the_perfect_film_eV": 0.61, "absorption_in_the_perfect_film": {"cross-section_in_Mb_at_every_0.5_eV_from_528_eV": {"r²SCAN, whole hole": "0.00 0.00 0.00 0.00 0.00 0.00 0.01 0.06 0.16 0.31 0.50 0.76 0.99 0.96 0.88 0.89 0.94 0.94 0.77 0.71 0.94 1.14 0.99 0.73 0.57 0.49 0.48 0.47 0.37 0.29 0.27 0.28 0.30 0.29 0.30 0.31 0.30 0.29 0.31 0.33 0.34", "r²SCAN, half a hole": "0.00 0.00 0.00 0.00 0.00 0.02 0.05 0.10 0.19 0.29 0.44 0.69 0.87 0.90 0.86 0.83 0.95 1.01 0.88 0.88 1.19 1.43 1.27 0.98 0.79 0.73 0.70 0.58 0.46 0.40 0.38 0.39 0.38 0.37 0.37 0.36 0.34 0.35 0.36 0.37 0.38", "LAK, whole hole": "0.00 0.00 0.00 0.00 0.00 0.00 0.02 0.06 0.16 0.31 0.49 0.74 0.97 0.95 0.91 0.91 0.92 0.88 0.71 0.68 0.91 1.08 0.94 0.70 0.54 0.46 0.45 0.44 0.36 0.29 0.27 0.29 0.30 0.29 0.30 0.30 0.29 0.29 0.31 0.33 0.35"}, "peaks_in_eV_(and_Mb)": {"r²SCAN, whole hole": "534.1 (1.01), 536.2 (0.96), 538.5 (1.14)", "r²SCAN, half a hole": "534.4 (0.90), 536.4 (1.02), 538.5 (1.43)", "LAK, whole hole": "534.2 (0.98), 538.5 (1.08)"}, "edge_eV": {"r²SCAN, whole hole": 532.32, "r²SCAN, half a hole": 532.32, "LAK, whole hole": 532.32}, "mean_energy_eV": {"r²SCAN, whole hole": 538.48, "r²SCAN, half a hole": 538.84, "LAK, whole hole": 538.48}}, "absorption_with_the_defect": {"cross-section_in_Mb_at_every_0.5_eV_from_528_eV": {"r²SCAN, whole hole": "0.00 0.00 0.00 0.00 0.00 0.02 0.09 0.19 0.37 0.57 0.71 0.83 0.95 1.04 0.94 0.82 0.76 0.67 0.60 0.58 0.69 0.89 0.92 0.68 0.46 0.41 0.44 0.49 0.48 0.42 0.37 0.37 0.38 0.35 0.31 0.31 0.33 0.33 0.31 0.31 0.32", "r²SCAN, half a hole": "0.00 0.00 0.00 0.00 0.01 0.06 0.14 0.26 0.40 0.49 0.58 0.77 0.96 1.08 1.07 1.01 0.92 0.78 0.67 0.69 0.91 1.19 1.12 0.77 0.59 0.58 0.61 0.61 0.55 0.48 0.48 0.51 0.49 0.42 0.39 0.40 0.39 0.37 0.36 0.36 0.37", "LAK, whole hole": "0.00 0.00 0.00 0.00 0.01 0.05 0.12 0.21 0.38 0.56 0.68 0.78 0.91 1.02 0.96 0.86 0.76 0.64 0.57 0.56 0.66 0.84 0.85 0.63 0.44 0.40 0.42 0.45 0.46 0.41 0.37 0.36 0.36 0.34 0.31 0.31 0.33 0.32 0.31 0.31 0.33"}, "peaks_in_eV_(and_Mb)": {"r²SCAN, whole hole": "534.5 (1.04), 538.8 (0.94), 541.7 (0.49)", "r²SCAN, half a hole": "534.6 (1.09), 538.6 (1.22), 541.2 (0.62), 543.6 (0.51)", "LAK, whole hole": "534.6 (1.02), 538.8 (0.88), 541.8 (0.46)"}, "edge_eV": {"r²SCAN, whole hole": 531.7, "r²SCAN, half a hole": 531.46, "LAK, whole hole": 531.65}, "mean_energy_eV": {"r²SCAN, whole hole": 538.36, "r²SCAN, half a hole": 538.61, "LAK, whole hole": 538.33}}, "change_from_the_perfect_film_eV": {"edge": {"r²SCAN, whole hole": -0.61, "r²SCAN, half a hole": -0.86, "LAK, whole hole": -0.67}, "mean energy": {"r²SCAN, whole hole": -0.12, "r²SCAN, half a hole": -0.23, "LAK, whole hole": -0.15}}, "run_times": ["r²SCAN ground state, with core levels and field gradients, in VASP, 2 runs (167 to 168 atoms): 898 to 935 s each on 16 vCPUs (AMD EPYC, Intel Xeon).", "r²SCAN single point with a core hole, and its absorption at that density, in VASP, 2 runs (167 to 168 atoms): 1,911 to 1,995 s each on 16 vCPUs (Intel Xeon).", "r²SCAN single point with half a core hole, and its absorption at that density, in VASP, 2 runs (167 to 168 atoms): 2,937 to 4,781 s each on 16 vCPUs (AMD EPYC).", "LAK single point with a core hole, and its absorption at that density, in VASP, 2 runs (167 to 168 atoms): 1,985 to 2,731 s each on 16 vCPUs (AMD EPYC).", "LAK ground state, with core levels and field gradients, in VASP, 2 runs (167 to 168 atoms): 727 s each on 16 vCPUs (Intel Xeon)."]}